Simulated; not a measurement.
{"film": "organosilicate glass (SiCOH) with one methyl group to each Si", "guest": "Ta", "method": "Plane-wave PAW DFT in our DFT code, at Γ, in fixed periodic cells with one added atom of the guest. Many starts were proposed by a learned potential, and r²SCAN found every structure here, with a cutoff of 330 eV, coarse grids and a held total spin. Energies are single points at those structures, with a free spin and the program's search for lower electronic states, in r²SCAN, r²SCAN+rVV10 and PBEsol at 570 eV, and in HSE06 and DD-PBE0 at 510 eV. (The cutoffs are smooth, and the program's warnings quote their upper ends, 10% higher.) Another method may prefer another site, spin or path than r²SCAN's. DD-PBE0 is PBE0 with 1/ε∞ of exact exchange, here 0.47. A full shell with a wide gap was tested for a magnetic state only in r²SCAN. There is no spin–orbit coupling, and no thermal or zero-point term. A cell's highest filled and lowest empty Kohn–Sham levels are given where they lie at the guest, shifted for its images, which can put them outside the gap.", "cells": "The film is modelled by 5 periodic cells, with no surface, which were chosen from 12 for a low energy and a wide gap. Each was built from chosen groups, with no dangling bond, by Wooten, Winer and Weaire's bond switching on our own rough springs, at a chosen 1.3 g/cm³, so its chemistry is assumed, and a deposited film has more defects. The learned potential PET-MAD-S 1.6 then relaxed each, with or without a brief anneal, and kept whichever of 70 or more local disturbances lowered it, and r²SCAN+rVV10 relaxed it to zero stress. This record uses 3 of them.", "check_against_measurements": "We found no measured energy of solution or charge level to check these against. Ten ions' bonds in silica, two silicate glasses and As₂Se₃ were a mean of 3.7% from those in X-ray absorption, and mostly too long, which missed our mark of 3%. The measured ions have compensating charges nearby, which these lack, and six are in a glass of another composition.", "known_errors": "Cells scatter by a median 0.14 eV, and in 10 trials another seed's first search moved the stablest energy by a mean of 0.15 eV (each about 6% of a typical one), and at worst by 0.65 eV. In cells four times as large, 9 energies at charge +1 moved by a mean of 0.02 eV (about 1%), 16 at +2 by 0.10 eV (2%), and 10 at higher charges by 0.25 eV (5%), and at worst by 0.53 eV. About a tenth of charged sites have a potential that is centred away from the guest, and can be further off. VASP's r²SCAN, at the same structures, differed from 21 energies of solution by a mean of 0.04 eV (1.5%). A search twice as hard found a site over 0.1 eV lower for 16 of 81 charges, and ended that much higher for 3. Real films have rarer and deeper sites, and other defects, than a few small cells do, and their density may differ.", "film_alone": {"atoms_in_a_cell": {"Si": 22, "C": 22, "O": 33, "H": 66}, "density_g_per_cm3": 1.5, "r²SCAN_permittivity_at_Γ_as_a_median_of_three_cells": {"static": 3.07, "optical": 2.14}, "gap_at_Γ_eV": {"r²SCAN": 6.06, "r²SCAN+rVV10": 5.91, "PBEsol": 5.47, "HSE06": 6.88, "DD-PBE0": 9.55}}, "definitions": "An energy of solution is that of moving one atom from its own crystal (bcc Ta, relaxed in each semilocal method on a dense mesh), or from the vacuum, to the lowest site found in a cell. Any electrons go to or from the middle of that method's gap. A real contact sets another Fermi level, and each eV higher adds the charge × 1 eV, so a negative energy needn't mean that the metal dissolves. A charge is the whole cell's, and needn't be the guest's oxidation state. Its images are corrected by Kumagai and Oba's scheme. Charges from 0 to +2 were tried. A learned potential relaxed over 100 starts in a cell, in its voids and its bonds, and at each charge r²SCAN relaxed the lowest few and some others. The guest replaces no atom, so a slow reaction with the film could end lower. A charge has values only if r²SCAN leaves no loose electron, hole or spin in the film in at least half of the cells, though the film's own bonds may take up or give a pair of electrons. A level under 0 or over the gap lies in a band. Two of the film's atoms count as bonded up to 0.33 Å over their covalent radii's sum, unless both are Si, Ge, B or P and they share two or more N, O or C neighbours. A bond is listed as broken or made only if their distance also changes by over 0.5 Å, and a metal's contacts with metals, Si or Ge aren't listed.", "stablest_charge_at_mid-gap": {"r²SCAN": "+1", "r²SCAN+rVV10": "+1", "PBEsol": "+1", "HSE06": "+1", "DD-PBE0": "+1"}, "its_mean_energy_of_solution_eV": {"from_its_crystal": {"r²SCAN": 3.39, "r²SCAN+rVV10": 3.32, "PBEsol": 3.47}, "from_the_free_atom": {"r²SCAN": -4.53, "r²SCAN+rVV10": -4.98, "PBEsol": -5.46, "HSE06": -4.22, "DD-PBE0": -4.15}}, "references'_moments_μB": {"the_free_atom": 3.0}, "mean_charge_levels_over_the_valence_edge_eV": {"r²SCAN": {"+2/+1": 0.56, "+1/0": 3.27}, "r²SCAN+rVV10": {"+2/+1": 0.6, "+1/0": 3.3}, "PBEsol": {"+2/+1": 0.14, "+1/0": 3.21}, "HSE06": {"+2/+1": 1.33, "+1/0": 3.82}, "DD-PBE0": {"+2/+1": 3.23, "+1/0": 5.37}}, "methods_agree_on": {"the_stablest_charge": true, "the_sign_from_its_crystal": true, "the_sign_from_the_free_atom": true}, "by_charge": {"0": {"mean_from_its_crystal_eV": {"r²SCAN": 3.63, "r²SCAN+rVV10": 3.67, "PBEsol": 3.94}, "mean_from_the_free_atom_eV": {"r²SCAN": -4.29, "r²SCAN+rVV10": -4.63, "PBEsol": -4.99, "HSE06": -3.84, "DD-PBE0": -3.55}, "r²SCAN_lowest_sites": {"cell 1": {"from_its_crystal_eV": 3.64, "film's_bonds_changed": {"broken": {"Si–O": 1, "C–H": 3}, "made": {"Si–C": 1, "C–H": 1}}, "neighbours_Å": "H 1.75, H 1.79, O 1.85, O 2.21, C 2.25", "guest's_Bader_charge_e": 2.1, "cell's_moment_μB": 1.0, "guest's_Hirshfeld_moment_μB": 0.84, "highest_filled_level": {"over_the_film's_valence_edge_eV": 3.66, "share_on_the_guest": 0.61}, "lowest_empty_level": {"over_the_film's_valence_edge_eV": 5.74, "share_on_the_guest": 0.47}, "atoms_within_3.6_Å_of_the_guest_xyz": "H 0.17 -1.64 -0.59; H 0.58 -0.75 1.51; O 1.40 0.82 -0.88; O -1.51 0.62 1.49; C -1.95 0.45 -1.03; H -2.45 -0.48 -1.30; H -1.82 1.05 -1.94; Si -2.66 1.28 0.40; H -1.82 -2.17 1.16; H -0.49 -2.01 -2.65; Si 2.36 1.87 -1.71; O 0.18 3.47 0.36; Si -1.48 0.61 3.15"}, "cell 2": {"from_its_crystal_eV": 3.71, "film's_bonds_changed": {"broken": {"Si–O": 2, "C–H": 1}, "made": {"Si–C": 1}}, "neighbours_Å": "H 1.76, O 1.88, O 1.89, Si 2.60", "guest's_Bader_charge_e": 1.83, "cell's_moment_μB": 1.0, "guest's_Hirshfeld_moment_μB": 0.83, "highest_filled_level": {"over_the_film's_valence_edge_eV": 2.79, "share_on_the_guest": 0.65}, "lowest_empty_level": {"over_the_film's_valence_edge_eV": 4.85, "share_on_the_guest": 0.56}, "atoms_within_3.6_Å_of_the_guest_xyz": "H -0.62 -1.01 1.30; O 0.72 1.54 0.80; O -0.62 -0.59 -1.69; Si 2.48 -0.50 -0.60; H -2.50 -1.86 -0.13; Si -1.10 0.28 -2.98; H -0.14 -3.07 1.01; Si 2.20 2.30 0.67; H 0.71 1.96 -2.83; H -1.74 3.01 0.56; C 3.30 1.19 -0.35; H -0.13 -0.99 3.39; O -2.33 1.18 -2.40"}, "cell 3": {"from_its_crystal_eV": 3.54, "film's_bonds_changed": {"broken": {"Si–O": 4, "C–H": 2}, "made": {"Si–O": 1, "Si–H": 1, "Si–C": 1, "C–H": 1}}, "neighbours_Å": "O 1.89, O 1.90, O 1.91, Si 2.63", "guest's_Bader_charge_e": 2.14, "cell's_moment_μB": 1.0, "guest's_Hirshfeld_moment_μB": 0.73, "highest_filled_level": {"over_the_film's_valence_edge_eV": 3.35, "share_on_the_guest": 0.59}, "lowest_empty_level": {"over_the_film's_valence_edge_eV": 4.97, "share_on_the_guest": 0.56}, "atoms_within_3.6_Å_of_the_guest_xyz": "O 0.78 -1.69 -0.32; O -0.28 1.64 -0.91; O -1.73 -0.53 0.61; Si 1.69 0.98 1.76; H 2.40 0.89 -0.81; H 1.92 -0.08 -2.24; C 2.62 0.67 -1.87; Si -0.51 2.25 -2.42; Si 0.91 -2.97 -1.35; Si -2.79 -1.74 0.86; O 2.92 -0.12 1.87; H -1.97 2.79 0.95; H -1.30 -0.72 3.25; H 0.09 -1.79 3.11"}}}, "+1": {"mean_from_its_crystal_eV": {"r²SCAN": 3.39, "r²SCAN+rVV10": 3.32, "PBEsol": 3.47}, "mean_from_the_free_atom_eV": {"r²SCAN": -4.53, "r²SCAN+rVV10": -4.98, "PBEsol": -5.46, "HSE06": -4.22, "DD-PBE0": -4.15}, "r²SCAN_lowest_sites": {"cell 1": {"from_its_crystal_eV": 3.43, "charge_correction_in_that_eV": 0.5, "film's_bonds_changed": {"broken": {"Si–O": 1, "C–H": 3}, "made": {"Si–C": 1, "C–H": 1}}, "neighbours_Å": "H 1.73, H 1.75, O 1.83, C 2.16, O 2.20, O 2.35", "guest's_Bader_charge_e": 2.46, "cell's_moment_μB": 0, "highest_filled_level": {"over_the_film's_valence_edge_eV": -0.73, "share_on_the_guest": 0.14}, "lowest_empty_level": {"over_the_film's_valence_edge_eV": 3.29, "share_on_the_guest": 0.5}, "atoms_within_3.6_Å_of_the_guest_xyz": "H 0.87 1.16 0.95; H 0.23 -1.72 0.27; O 1.37 0.18 -1.20; C -1.48 0.39 -1.52; O -1.51 1.38 0.82; O -0.71 -0.43 2.19; H -1.85 -0.58 -1.84; H -1.05 0.90 -2.38; H -2.27 -1.91 0.10; Si -2.58 1.45 -0.52; Si -1.59 0.98 2.43; Si 2.06 1.25 -2.31; H 2.91 -1.40 1.32"}, "cell 2": {"from_its_crystal_eV": 3.41, "charge_correction_in_that_eV": 0.54, "film's_bonds_changed": {"broken": {"Si–O": 2, "C–H": 6}, "made": {"Si–C": 1, "Si–H": 1, "C–H": 4}}, "neighbours_Å": "H 1.73, O 1.83, O 1.87, C 2.23, O 2.25, O 2.36", "guest's_Bader_charge_e": 2.66, "cell's_moment_μB": 0, "highest_filled_level": {"over_the_film's_valence_edge_eV": -0.75, "share_on_the_guest": 0.17}, "lowest_empty_level": {"over_the_film's_valence_edge_eV": 3.35, "share_on_the_guest": 0.59}, "atoms_within_3.6_Å_of_the_guest_xyz": "H 0.41 1.67 0.17; O 1.49 -1.04 -0.22; O -1.54 -0.48 0.95; C -0.37 1.07 -1.92; O 0.87 0.35 2.04; O -0.99 -1.35 -1.66; H 0.61 0.98 -2.41; H -0.62 2.13 -1.88; Si -1.60 -0.08 -2.64; H 0.04 -1.96 2.45; H 2.75 1.85 -0.07; Si -2.64 -1.69 1.11; H -1.63 1.83 2.29; Si 1.96 1.64 2.23; Si 0.52 -0.82 3.28; Si 2.61 -2.12 -0.77; H -1.76 2.98 0.97"}, "cell 3": {"from_its_crystal_eV": 3.32, "charge_correction_in_that_eV": 0.54, "film's_bonds_changed": {"broken": {"Si–O": 5, "C–H": 3}, "made": {"Si–O": 3, "Si–H": 1, "Si–C": 1, "C–H": 1}}, "neighbours_Å": "H 1.75, O 1.83, O 1.83, C 2.14, O 2.19", "guest's_Bader_charge_e": 2.66, "cell's_moment_μB": 0, "lowest_empty_level": {"over_the_film's_valence_edge_eV": 3.1, "share_on_the_guest": 0.57}, "atoms_within_3.6_Å_of_the_guest_xyz": "H 0.47 -0.82 1.47; O 1.29 0.15 -1.28; O -0.92 -1.53 -0.41; C -1.47 1.55 -0.15; O 0.60 1.56 1.40; H -2.44 1.21 0.23; H -1.61 1.90 -1.18; Si -0.64 2.71 1.01; Si -1.58 -3.04 -0.22; Si 2.79 0.01 -2.02; Si 1.42 1.28 2.87"}}}, "+2": {"mean_from_its_crystal_eV": {"r²SCAN": 5.85, "r²SCAN+rVV10": 5.68, "PBEsol": 6.06}, "mean_from_the_free_atom_eV": {"r²SCAN": -2.07, "r²SCAN+rVV10": -2.63, "PBEsol": -2.87, "HSE06": -2.11, "DD-PBE0": -2.61}, "r²SCAN_lowest_sites": {"cell 1": {"from_its_crystal_eV": 5.87, "charge_correction_in_that_eV": 2.16, "film's_bonds_changed": "none", "neighbours_Å": "O 2.23, O 2.27, O 2.28, O 2.30, O 2.34, O 2.37", "guest's_Bader_charge_e": 1.58, "cell's_moment_μB": 3.0, "guest's_Hirshfeld_moment_μB": 2.34, "highest_filled_level": {"over_the_film's_valence_edge_eV": 1.25, "share_on_the_guest": 0.73}, "lowest_empty_level": {"over_the_film's_valence_edge_eV": 3.34, "share_on_the_guest": 0.58}, "atoms_within_3.6_Å_of_the_guest_xyz": "O -1.58 0.00 1.58; O 1.83 0.40 -1.28; O 0.75 0.76 2.02; O -0.84 -1.26 -1.73; O 1.81 -1.43 0.40; O -1.77 0.94 -1.27; Si -2.35 -0.58 -1.60; Si 2.89 -0.32 -0.21; Si -0.69 0.60 2.87; O 0.28 2.28 -2.23; O -3.10 -1.07 -0.25; Si 1.35 -3.01 0.02; O 0.02 -3.18 0.91; Si -2.86 -1.07 1.37; Si 1.84 1.86 -2.13; O 3.17 0.71 1.01; Si -1.34 2.26 -2.23; Si 2.37 1.04 2.40; O 1.06 -3.01 -1.57; Si -0.02 -2.43 -2.64"}, "cell 2": {"from_its_crystal_eV": 5.94, "charge_correction_in_that_eV": 2.11, "film's_bonds_changed": {"broken": {"C–H": 1}}, "neighbours_Å": "H 1.72, C 2.12, O 2.16, O 2.20, O 2.20, O 2.25", "guest's_Bader_charge_e": 2.19, "cell's_moment_μB": 1.0, "guest's_Hirshfeld_moment_μB": 0.81, "highest_filled_level": {"over_the_film's_valence_edge_eV": 0.28, "share_on_the_guest": 0.65}, "lowest_empty_level": {"over_the_film's_valence_edge_eV": 1.74, "share_on_the_guest": 0.59}, "atoms_within_3.6_Å_of_the_guest_xyz": "H -0.99 -1.09 0.89; C -0.84 1.70 0.95; O -1.38 -0.89 -1.41; O 2.17 0.08 -0.36; O 1.20 -1.03 1.53; O -0.29 1.63 -1.52; H 0.06 2.25 1.28; H -1.50 1.53 1.79; Si 2.48 -1.36 0.50; Si -1.40 2.52 -0.58; O 0.34 -0.12 -3.27; Si -2.65 -1.84 -0.72; Si 0.59 1.46 -2.93; H 1.08 -3.16 -0.41; Si -1.02 -0.99 -3.11; O -3.27 -1.00 0.50; Si 0.59 -1.60 3.04; C 2.07 -2.75 -0.62; H 2.09 -2.41 -1.66"}, "cell 3": {"from_its_crystal_eV": 5.75, "charge_correction_in_that_eV": 2.02, "film's_bonds_changed": {"broken": {"C–H": 1}}, "neighbours_Å": "H 1.72, O 2.10, C 2.12, O 2.15, O 2.27, O 2.29", "guest's_Bader_charge_e": 2.22, "cell's_moment_μB": 1.0, "guest's_Hirshfeld_moment_μB": 0.81, "highest_filled_level": {"over_the_film's_valence_edge_eV": -0.02, "share_on_the_guest": 0.65}, "lowest_empty_level": {"over_the_film's_valence_edge_eV": 1.37, "share_on_the_guest": 0.57}, "atoms_within_3.6_Å_of_the_guest_xyz": "H -1.21 -0.05 1.23; O 0.71 1.69 1.04; C 1.48 -1.33 0.74; O 0.40 1.63 -1.34; O -0.19 -1.97 -1.10; O -1.89 -0.28 -1.25; H 1.49 -1.27 1.83; H 2.48 -1.10 0.35; Si 1.37 2.54 -0.28; Si 0.78 -2.86 0.00; Si -1.85 -1.94 -1.32; H -1.91 2.31 0.38; H -1.29 -1.41 2.82; Si -2.81 1.11 -1.58; Si -0.27 1.90 -2.91; C -2.89 2.02 0.00; Si 0.95 2.08 2.71; O 2.87 2.05 -0.45; H 0.21 -0.42 -3.54; O -2.51 -2.58 -0.01"}}}}, "run_times": ["the guest's starting places, by geometry alone, 3 runs: 13 s each on 4 vCPUs (AMD EPYC).", "relaxations with a learned potential, and not DFT, 18 runs (144 atoms): 4 to 30 s each on one shared H100.", "relaxations at each charge, in r²SCAN at the searches' cutoff, in our DFT code, 3 runs (144 atoms): 195 to 240 s each on one H100.", "relaxations at each charge, in r²SCAN at the searches' cutoff, in our DFT code, 4 runs (144 atoms): 474 to 1,076 s each on 4 vCPUs (AMD EPYC 9755).", "single points in r²SCAN, then r²SCAN+rVV10, then PBEsol, with the search for lower states, in our DFT code, 12 runs (143 to 144 atoms): 48 to 322 s each on 8 vCPUs (AMD EPYC, AMD EPYC 9755, Intel Xeon).", "single points in HSE06, then DD-PBE0, with the search for lower states, in our DFT code, 3 runs (143 atoms): 13 to 17 s each on one H200.", "single points in HSE06, then DD-PBE0, with the search for lower states, in our DFT code, 9 runs (144 atoms): 29 to 41 s each on one H100.", "relaxations of the film with the guest taken out, in r²SCAN at the searches' cutoff, in our DFT code, 3 runs (143 atoms): 553 to 784 s each on 4 vCPUs (AMD EPYC 9755).", "single points in r²SCAN, with the search for lower states, in our DFT code, 3 runs (143 atoms): 90 to 153 s each on 8 vCPUs (AMD EPYC 9755).", "the free atom in r²SCAN, in our DFT code (1 atoms): 185 s on 8 vCPUs (Intel Xeon).", "the free atom in r²SCAN+rVV10, in our DFT code (1 atoms): 312 s on 8 vCPUs (Intel Xeon).", "the free atom in PBEsol, in our DFT code (1 atoms): 91 s on 8 vCPUs (AMD EPYC).", "the free atom in HSE06, in our DFT code (1 atoms): 146 s on 8 vCPUs (AMD EPYC).", "the free atom in DD-PBE0, in our DFT code (1 atoms): 393 s on 8 vCPUs (AMD EPYC 9755).", "the guest's own crystal, relaxed in r²SCAN, in our DFT code (1 atoms): 25 s on 8 vCPUs (Intel Xeon).", "the guest's own crystal, relaxed in r²SCAN+rVV10, in our DFT code (1 atoms): 25 s on 8 vCPUs (Intel Xeon).", "the guest's own crystal, relaxed in PBEsol, in our DFT code (1 atoms): 19 s on 8 vCPUs (AMD EPYC)."]}